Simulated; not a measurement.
{"formula": "GdPd2Ge2", "space_group": "I4/mmm", "property": "Bader charges", "method": {"name": "r²SCAN, with Bader's analysis of the density", "program": "our DFT code", "known_error": "In our tests on over 100 crystals, our DFT code's and VASP's mean charges of an element differed by 0.01 e in the median, and by about 0.3 e at most, in perchlorates, where our DFT code's match a calculation with all the electrons."}, "notes": ["A Bader charge is not an oxidation state: in a salt it's usually smaller, and in an alloy it also counts how the atoms share the space.", "Our own script averages the atoms' charges, and gives any maximum of the density on a bond between two like atoms of a non-metal or metalloid to those atoms.", "Electrons between the atoms, as in an electride, count as an atom's unless the density has a maximum there.", "The remaining notes are on the crystal's structure and ground state.", "r²SCAN can choose the wrong magnetic order in a metal."], "structure": {"cell": {"a": 4.258, "c": 10.14}, "sites": [["Gd", "2a", 0, 0, 0], ["Pd", "4d", 0, 0.5, 0.25], ["Ge", "4e", 0, 0, 0.3799]], "relaxed_in": "r²SCAN", "starting_structure": "a calculated one from the Materials Project"}, "values": {"mean_charges_e": {"Gd": 1.66, "Pd": -0.61, "Ge": -0.22}, "mean_basin_volumes_Å3": {"Gd": 18.0, "Pd": 19.0, "Ge": 17.9}}, "ground_state": {"method": "r²SCAN", "program": "our DFT code", "energy_above_hull_meV_per_atom": 0, "magnetic_order": "antiferromagnetic"}, "run_times": {"this_property": ["Our DFT code, r²SCAN single point with Bader charges (10 atoms, 512 k-points, spin-polarised): 68 s on 16 vCPUs (AMD EPYC)."]}}